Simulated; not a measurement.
{"formula": "CaMn3O5", "space_group": "P2_1/m", "property": "band gap", "method": {"name": "HSE06, without phonons or spin–orbit coupling", "program": "dft", "known_error": "In our tests on 44 magnetic insulators of 3d metals, HSE06 missed the measured gap, mostly an edge of absorption, by 0.7 eV on average, and was usually too wide."}, "notes": ["Whether the gap is direct is judged in the zone of the magnetic cell, which is twice as large as the crystal's primitive cell and folds its bands.", "HSE06 can hold up moments and open a false gap in a compound that is really a metal, as many with one d electron or a mixed valence are.", "The remaining notes are on the crystal's structure and ground state.", "r²SCAN+U can choose the wrong magnetic order, or give one to a crystal that really has none.", "With a U, an order of the d orbitals can distort a crystal far more than it really does."], "caution": "The crystal's structure or ground state is in some doubt; see the notes after the results.", "values": {"band_gap_eV": 0.63, "gap_type": "direct", "least_direct_gap_eV": 0.63, "sizes_of_the_largest_moments_within_atomic_spheres_μB": {"Mn": 3.72}}, "structure": {"cell": {"a": 3.13, "b": 12.531, "c": 5.258, "beta": 106.34}, "sites": [["Ca", "2e", 0.4585, 0.25, 0.9389], ["Mn", "2a", 0, 0, 0], ["Mn", "4f", 0.2892, 0.6085, 0.5482], ["O", "2e", 0.8017, 0.25, 0.6025], ["O", "4f", 0.0547, 0.1342, 0.1735], ["O", "4f", 0.4336, 0.0464, 0.7313]], "relaxed_in": "r²SCAN+U (U = 1.7 eV on Mn)", "starting_structure": "a calculated one from the Open Quantum Materials Database"}, "ground_state": {"method": "r²SCAN+U", "program": "dft", "energy_above_hull_meV_per_atom": 33, "band_gap_eV": 0.07, "magnetic_order": "antiferromagnetic"}, "notes_on_the_results": {"notes": ["The remaining notes are on the crystal's structure and ground state.", "The crystal's relaxation began in space group Cmcm with 18 atoms in the primitive cell, and didn't keep that symmetry.", "Against the structure on which the magnetic orders were first compared, the lowest one's relaxation strains the crystal by up to 1.2% and shifts atoms by up to 0.22 Å."]}, "run_times": {"this_property": ["HSE06 single point with band energies, 4 runs (36 atoms, 18 k-points, spin-polarised): from 72 s (bands at 8 k-points) to 1.7 min (bands at 10 k-points) on 16 vCPUs (AMD EPYC), summing to 5.9 min.", "PBEsol+U single point, 2 runs (36 atoms, 10 k-points, spin-polarised): 16 s each on 4 vCPUs (AMD EPYC).", "PBEsol+U search for the lowest filling of the orbitals (36 atoms, 10 k-points, spin-polarised, light settings): 24 s on 4 vCPUs (AMD EPYC).", "Together these used 98 vCPU-minutes."]}}